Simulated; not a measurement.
{"material": "amorphous SiO₂/largely crystalline HfO₂ with an oxide layer of 75% Be and 25% Ti", "family": "dipole layers between amorphous silica and largely crystalline hafnia", "design": {"dopant": "Ti", "codopant": "Be", "share": 75}, "added_cations_1e14_per_cm2": {"Be": 5.44, "Ti": 1.81}, "method": "Learned potentials made this structure. NEP89 quenched the two films, and PET-MAD relaxed them, and then, with every mass set to 25 u, melted the middle of the stack at 5000 K, held it at 3200 K for 4.5 ps, cooled it to 1400 K in 9 ps and then to 100 K, and relaxed it. r²SCAN at 500 eV (PAW, Γ point, dipole correction) then relaxed it for up to 12 steps, towards 0.12 eV/Å. Atoms tagged 0 stayed where the potentials put them, and those tagged 2 moved as one body. The undoped stacks' and crystalline oxides' values were calculated beforehand in the DFT code, with the same PAW files. A threshold shift is the vacuum step of a blank, which is the same stack with a layer of HfO₂, less this stack's.", "check_against_measurements": "This method missed its check: for six elements, differences between mean shifts were 0.32 V off, where 0.25 was allowed and predicting no change gives 0.44. That supports a large change's direction, and not its size. The other quantities are unchecked. No measured shift was compared for Be. Measured with Ti alone, in other stacks: about +0.25 V for 1 nm of its oxide (Maeng et al., Applied Physics Letters 96, 082905, 2010).", "limits": "There is no silicon channel, gate metal or fixed charge, and the layer was put at the interface by hand. The potentials have no explicit long-range electrostatics. PET-MAD's energies favour large dipoles more than r²SCAN's do, so it probably exaggerates differences between layers. The slab's free faces can set its gap. The melt's height is fixed by an assumed volume for each oxide, which the added thickness mostly repeats.", "note": "This is one small glass. Its step scatters from glass to glass by 0.6 to 1.2 V, depending on the layer, so only the mean of many is a prediction. A state's shares are as the DFT code divides it among the atoms, and another division would give other shares.", "zero_of_the_shifts": "The blank only adds HfO₂ to HfO₂, which should shift nothing, yet its vacuum step lies 0.26 ± 0.05 V from that of the stack with no layer, for an unknown cause. So the zero of these shifts is unsure by about that much, and those from the blank were mostly more negative than the measured ones.", "threshold_shift_of_all_cells_V": {"mean": 0.125, "standard_error": 0.074, "cells": 128, "mean_from_the_stack_with_no_layer": 0.389}, "r2SCAN": {"vacuum_step_hafnia_less_silica_eV": -2.342, "slab_gap_eV": 3.379, "highest_filled_state_shares": {"Si": 0.04, "O": 0.94, "Hf": 0.0, "Be": 0.02, "Ti": 0.0}, "lowest_empty_state_shares": {"Si": 0.01, "O": 0.22, "Hf": 0.03, "Be": 0.01, "Ti": 0.73}, "threshold_shift_V": 0.559, "largest_force_left_eV_per_angstrom": 0.074, "dopants": {"Be": {"effective_coordination_number": 2.97, "oxygen_bond_angstrom": 1.549, "share_of_its_oxygens_on_Si": 0.56, "share_of_its_oxygens_on_Hf": 0.39}, "Ti": {"effective_coordination_number": 3.96, "oxygen_bond_angstrom": 1.844, "share_of_its_oxygens_on_Si": 0.5, "share_of_its_oxygens_on_Hf": 0.25}}, "Si_O_Si_bridges": 41, "oxygens_on_one_Si": 14, "O_O_bonds": 0}, "structure_from_the_learned_potentials": {"cell_angstrom": [10.5, 10.5, 28.0], "elements": "Si Si Si O O Si O Si O O O O O Si O Si O Si O O O Si O O Si O O O O O Si Si Si O Si Si O Si O O O O Si O Si O O O O O Si Si O O O Si Si O O O Si O O Si O O O O O O O O O O Hf O Hf Hf Hf O O Hf O O O O O O Hf Hf O Hf Hf O O Hf Hf O O Hf Hf Hf O O O Hf O Hf O Hf Hf O O O O O Hf O O Hf O O O O O O O O O O Hf O O O O O Hf O O Hf O O O Hf O O O O Be Be Be Be Ti O O Ti O O O Be O Be", "tags": "011111111000010101011101111100100011001111100111110000000001000010010111211122221121122112212122121221212111221211121122111121211211222121222221111111111111111111", "positions_angstrom": [[6.223, 4.49, 6.582], [6.508, 4.57, 9.623], [8.39, 2.407, 10.753], [4.717, 2.473, 15.212], [7.99, 4.87, 14.999], [0.016, 5.312, 11.497], [0.413, 4.989, 9.899], [1.171, 7.483, 14.858], [9.803, 6.782, 11.534], [4.187, 0.811, 5.932], [7.568, 8.087, 6.034], [6.368, 3.982, 8.11], [7.666, 4.291, 5.834], [4.652, 9.999, 13.67], [9.73, 7.758, 7.515], [4.392, 2.439, 13.566], [4.166, 2.169, 8.126], [7.438, 9.182, 14.004], [9.373, 4.705, 7.769], [8.371, 2.126, 12.396], [2.41, 7.49, 13.838], [3.102, 7.621, 12.42], [4.89, 8.663, 6.387], [10.415, 7.899, 13.908], [9.812, 8.134, 12.418], [7.196, 6.06, 9.918], [8.327, 8.698, 12.766], [6.77, 9.082, 10.537], [3.679, 10.112, 8.225], [10.27, 10.38, 7.242], [7.255, 10.26, 9.482], [9.988, 9.17, 8.256], [6.169, 7.696, 6.842], [6.127, 0.39, 8.407], [6.489, 7.57, 10.004], [5.101, 5.77, 11.542], [9.416, 6.224, 5.485], [9.2, 7.764, 5.98], [9.65, 2.846, 9.849], [3.698, 6.027, 12.343], [4.196, 8.801, 12.694], [2.147, 0.062, 10.906], [1.378, 9.238, 10.516], [8.571, 9.499, 8.933], [10.389, 3.931, 8.781], [5.152, 7.221, 10.828], [7.822, 0.988, 10.304], [7.295, 3.533, 10.5], [9.45, 4.383, 12.316], [6.279, 10.222, 13.445], [9.216, 4.729, 6.139], [3.746, 9.859, 6.605], [6.428, 7.874, 8.466], [5.076, 3.48, 5.977], [2.205, 9.547, 6.065], [0.645, 10.102, 5.909], [0.906, 2.618, 6.24], [0.977, 9.071, 8.876], [0.717, 1.18, 5.437], [5.039, 4.674, 10.368], [3.995, 2.358, 6.506], [5.842, 6.102, 6.544], [2.51, 2.918, 6.114], [4.596, 0.791, 8.888], [4.551, 0.934, 10.463], [0.59, 2.769, 7.86], [10.373, 3.712, 5.563], [2.252, 7.939, 11.089], [10.183, 8.895, 5.214], [8.003, 3.372, 18.8], [6.33, 8.919, 17.081], [6.28, 5.581, 12.635], [9.769, 4.659, 20.964], [4.974, 5.299, 15.087], [8.027, 4.832, 17.304], [2.98, 5.706, 17.253], [1.02, 0.524, 21.257], [6.269, 8.432, 22.354], [2.765, 3.186, 22.356], [6.269, 9.906, 20.965], [6.297, 1.038, 16.968], [9.769, 2.243, 18.704], [6.268, 1.934, 20.771], [0.922, 0.775, 19.092], [4.212, 8.546, 18.24], [4.517, 1.889, 22.729], [1.018, 1.894, 22.729], [4.644, 0.781, 19.057], [6.224, 2.264, 18.644], [9.768, 3.188, 22.356], [2.77, 9.909, 20.97], [9.774, 7.483, 18.681], [6.265, 3.185, 22.356], [1.031, 6.01, 19.045], [1.019, 7.142, 22.73], [9.772, 8.437, 22.358], [4.591, 10.22, 17.187], [2.769, 1.936, 20.771], [6.667, 6.456, 16.862], [4.518, 0.522, 21.256], [4.516, 5.771, 21.25], [8.06, 10.071, 17.334], [6.272, 7.183, 20.767], [4.646, 6.167, 19.2], [8.014, 1.89, 22.727], [0.965, 9.941, 17.331], [5.759, 2.523, 12.782], [2.61, 2.134, 18.582], [8.019, 7.139, 22.723], [1.018, 5.776, 21.253], [6.274, 7.409, 18.697], [1.014, 4.336, 22.783], [9.746, 3.536, 16.949], [9.886, 1.021, 16.948], [2.358, 3.283, 16.76], [4.517, 4.33, 22.777], [0.996, 4.897, 17.214], [0.977, 3.338, 18.857], [9.774, 1.938, 20.773], [2.769, 8.435, 22.356], [1.521, 8.683, 15.909], [9.66, 6.054, 17.309], [1.022, 6.031, 15.54], [8.038, 0.834, 19.019], [8.017, 4.332, 22.779], [7.853, 6.019, 19.095], [9.771, 9.909, 20.969], [6.312, 3.577, 16.897], [10.239, 2.699, 14.577], [6.268, 4.656, 20.964], [2.864, 7.116, 18.686], [8.107, 9.824, 15.293], [4.52, 7.137, 22.723], [2.767, 7.186, 20.769], [9.779, 7.188, 20.77], [9.702, 8.937, 17.246], [8.017, 5.771, 21.252], [1.219, 8.494, 18.692], [2.765, 4.658, 20.968], [8.018, 0.521, 21.256], [4.521, 9.579, 22.781], [8.017, 9.581, 22.782], [1.021, 9.584, 22.786], [4.192, 4.138, 16.576], [6.676, 7.766, 14.57], [0.017, 9.221, 11.444], [1.349, 5.256, 12.333], [7.47, 2.266, 14.692], [3.429, 0.63, 11.391], [6.536, 7.778, 16.093], [6.313, 2.32, 15.75], [7.023, 1.839, 13.229], [8.876, 3.429, 13.785], [4.373, 3.249, 18.461], [2.724, 0.57, 17.217], [6.507, 5.79, 14.412], [3.269, 3.481, 13.189], [3.848, 0.849, 13.097], [7.972, 8.585, 18.906], [9.925, 2.289, 15.985], [4.4, 9.822, 15.237], [2.665, 4.759, 12.725]]}, "structure_after_r2SCAN": {"cell_angstrom": [10.5, 10.5, 28.0], "elements": "Si Si Si O O Si O Si O O O O O Si O Si O Si O O O Si O O Si O O O O O Si Si Si O Si Si O Si O O O O Si O Si O O O O O Si Si O O O Si Si O O O Si O O Si O O O O O O O O O O Hf O Hf Hf Hf O O Hf O O O O O O Hf Hf O Hf Hf O O Hf Hf O O Hf Hf Hf O O O Hf O Hf O Hf Hf O O O O O Hf O O Hf O O O O O O O O O O Hf O O O O O Hf O O Hf O O O Hf O O O O Be Be Be Be Ti O O Ti O O O Be O Be", "tags": "011111111000010101011101111100100011001111100111110000000001000010010111211122221121122112212122121221212111221211121122111121211211222121222221111111111111111111", "positions_angstrom": [[6.223, 4.49, 6.582], [6.475, 4.567, 9.616], [8.369, 2.413, 10.717], [4.669, 2.549, 15.121], [7.951, 4.979, 14.878], [-0.026, 5.391, 11.442], [0.417, 5.004, 9.881], [1.159, 7.544, 14.737], [9.786, 6.876, 11.439], [4.187, 0.811, 5.932], [7.568, 8.087, 6.034], [6.368, 3.982, 8.11], [7.666, 4.291, 5.834], [4.631, 10.084, 13.546], [9.73, 7.758, 7.515], [4.34, 2.514, 13.477], [4.166, 2.169, 8.126], [7.404, 9.286, 13.868], [9.373, 4.705, 7.769], [8.352, 2.162, 12.36], [2.421, 7.6, 13.753], [3.111, 7.688, 12.331], [4.89, 8.663, 6.387], [10.394, 7.978, 13.817], [9.797, 8.222, 12.329], [7.144, 6.059, 9.944], [8.314, 8.791, 12.662], [6.75, 9.081, 10.535], [3.679, 10.112, 8.225], [10.27, 10.38, 7.242], [7.249, 10.254, 9.474], [9.988, 9.17, 8.256], [6.169, 7.696, 6.842], [6.127, 0.39, 8.407], [6.455, 7.578, 9.995], [5.033, 5.792, 11.464], [9.416, 6.224, 5.485], [9.2, 7.764, 5.98], [9.641, 2.863, 9.846], [3.637, 6.066, 12.268], [4.211, 8.868, 12.583], [2.132, 0.137, 10.855], [1.378, 9.305, 10.478], [8.571, 9.499, 8.933], [10.389, 3.931, 8.781], [5.067, 7.238, 10.742], [7.824, 0.982, 10.293], [7.257, 3.523, 10.484], [9.336, 4.497, 12.203], [6.252, 10.343, 13.33], [9.216, 4.729, 6.139], [3.746, 9.859, 6.605], [6.428, 7.874, 8.466], [5.076, 3.48, 5.977], [2.205, 9.547, 6.065], [0.645, 10.102, 5.909], [0.906, 2.618, 6.24], [0.977, 9.071, 8.876], [0.717, 1.18, 5.437], [4.987, 4.665, 10.326], [3.995, 2.358, 6.506], [5.842, 6.102, 6.544], [2.51, 2.918, 6.114], [4.596, 0.791, 8.888], [4.566, 0.943, 10.46], [0.59, 2.769, 7.86], [10.373, 3.712, 5.563], [2.237, 7.997, 11.026], [10.183, 8.895, 5.214], [7.967, 3.484, 18.644], [6.286, 9.036, 16.932], [6.229, 5.647, 12.551], [9.73, 4.782, 20.787], [4.919, 5.411, 14.963], [7.992, 4.941, 17.138], [2.925, 5.807, 17.094], [0.981, 0.647, 21.08], [6.23, 8.555, 22.177], [2.726, 3.309, 22.18], [6.23, 10.029, 20.788], [6.262, 1.158, 16.822], [9.724, 2.351, 18.532], [6.23, 2.057, 20.595], [0.877, 0.881, 18.928], [4.17, 8.656, 18.08], [4.478, 2.012, 22.552], [0.98, 2.017, 22.552], [4.612, 0.888, 18.898], [6.182, 2.389, 18.488], [9.73, 3.311, 22.18], [2.731, 10.032, 20.794], [9.736, 7.595, 18.514], [6.227, 3.307, 22.179], [0.991, 6.127, 18.876], [0.98, 7.265, 22.553], [9.733, 8.56, 22.181], [4.554, 10.337, 17.035], [2.73, 2.059, 20.594], [6.648, 6.581, 16.679], [4.48, 0.645, 21.079], [4.478, 5.894, 21.073], [8.021, 10.175, 17.183], [6.233, 7.305, 20.59], [4.605, 6.278, 19.022], [7.976, 2.012, 22.551], [0.933, 10.037, 17.175], [5.716, 2.608, 12.714], [2.554, 2.243, 18.408], [7.981, 7.262, 22.546], [0.979, 5.898, 21.077], [6.228, 7.518, 18.522], [0.976, 4.459, 22.606], [9.698, 3.641, 16.787], [9.862, 1.131, 16.774], [2.307, 3.378, 16.604], [4.478, 4.453, 22.601], [0.953, 5.0, 17.054], [0.928, 3.446, 18.707], [9.736, 2.061, 20.596], [2.731, 8.558, 22.179], [1.507, 8.697, 15.839], [9.627, 6.164, 17.152], [0.983, 6.074, 15.367], [8.009, 0.945, 18.86], [7.978, 4.455, 22.602], [7.806, 6.13, 18.926], [9.732, 10.032, 20.793], [6.256, 3.708, 16.767], [10.228, 2.826, 14.426], [6.229, 4.779, 20.787], [2.821, 7.236, 18.504], [8.079, 9.922, 15.156], [4.481, 7.26, 22.546], [2.729, 7.309, 20.593], [9.741, 7.311, 20.594], [9.668, 9.056, 17.102], [7.979, 5.894, 21.075], [1.177, 8.613, 18.559], [2.727, 4.781, 20.791], [7.98, 0.644, 21.08], [4.482, 9.702, 22.604], [7.978, 9.704, 22.605], [0.982, 9.707, 22.61], [4.141, 4.24, 16.427], [6.614, 7.889, 14.42], [0.022, 9.32, 11.404], [1.259, 5.332, 12.351], [7.439, 2.378, 14.62], [3.402, 0.707, 11.344], [6.492, 7.909, 15.937], [6.265, 2.433, 15.641], [6.983, 1.928, 13.171], [8.831, 3.53, 13.675], [4.317, 3.349, 18.312], [2.684, 0.667, 17.056], [6.465, 5.907, 14.308], [3.206, 3.553, 13.127], [3.797, 0.929, 13.018], [7.928, 8.694, 18.744], [9.901, 2.396, 15.824], [4.368, 9.887, 15.106], [2.597, 4.836, 12.671]]}, "run_times": ["melt and quench of 2 cells with the learned potential PET-MAD, 64 runs (162 atoms): 3,351 to 7,059 s each on 4 vCPUs (AMD EPYC).", "r²SCAN relaxation, 128 runs (162 atoms): 124 to 1,234 s each on 16 vCPUs (AMD EPYC, Intel Xeon).", "HSE06 single point, 4 runs (162 atoms): 381 to 1,154 s each on 16 vCPUs (AMD EPYC, Intel Xeon)."]}